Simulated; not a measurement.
{"formula": "CrRhPt14", "space_group": "P4/mmm", "property": "magnetic moments under pressure", "method": {"name": "r²SCAN, from cells of slightly less and more volume with the shape and atoms relaxed, at 0 K", "program": "dft", "known_error": "In our tests of r²SCAN on three strongly magnetic metals, the net moment's fall with pressure was within 12% of the measured one in two of them, but three times too small in YFe₂, and in 29 crystals whose d ln m/d ln V was 1 or more, another meta-GGA found no magnetic order in half, and typically differed by a factor of two in the rest."}, "notes": ["The values leave out spin–orbit coupling.", "The remaining notes are on the crystal's structure and ground state.", "r²SCAN puts the magnetic metals Cr, Fe and Co too low in energy beside many of their compounds, so one that has been made can seem unstable, most of all where that element is among its competing phases.", "The magnetic orders were compared without spin–orbit coupling, which is strong on Rh, and can change which is lowest.", "r²SCAN can give a metal moments that are too large, or that the real one lacks, and can choose the wrong order."], "structure": {"cell": {"a": 5.544, "c": 7.858}, "sites": [["Cr", "1a", 0, 0, 0], ["Rh", "1c", 0.5, 0.5, 0], ["Pt", "1b", 0, 0, 0.5], ["Pt", "1d", 0.5, 0.5, 0.5], ["Pt", "2e", 0, 0.5, 0.5], ["Pt", "2f", 0, 0.5, 0], ["Pt", "8r", 0.2489, 0.2489, 0.244]], "relaxed_in": "r²SCAN", "starting_structure": "a calculated one from the Alexandria database"}, "values": {"log_moment_slope_with_log_volume": 6.15, "hydrostatic_bulk_modulus_GPa": 255}, "ground_state": {"method": "r²SCAN", "program": "dft", "energy_above_hull_meV_per_atom": 6, "magnetic_order": "ferrimagnetic"}, "notes_on_the_results": {"notes": ["With 2% less and more volume (steps of 0.02 in ln V), and the shape and atoms relaxed, in the same magnetic order, the pressure changes by +5.38 and −4.80 GPa, which is a bulk modulus of 255 GPa. Each 1% of volume changes a by 0.33% and c by 0.34%.", "The integral of the spin density's size, which is 0.43 μB per atom, changes by −12.17% when squeezed and by +12.43% when stretched, so d ln m/d ln V is 6.15. The net moment changes by −0.643 and +0.656 μB per formula unit."]}, "run_times": {"this_property": ["r²SCAN relaxation in a fixed cell, 7 runs (16 atoms, 392 k-points, spin-polarised): from 16 s (1 step) to 54 s (3 steps) on 16 vCPUs, summing to 2.8 min."]}}